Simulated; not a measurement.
{"material": "amorphous SiO₂/largely crystalline HfO₂ with an oxide layer of 75% Li and 25% Eu", "family": "dipole layers between amorphous silica and largely crystalline hafnia", "design": {"dopant": "Li", "codopant": "Eu", "share": 25}, "added_cations_1e14_per_cm2": {"Eu": 1.81, "Li": 5.44}, "method": "Learned potentials made this structure. NEP89 quenched the two films, and PET-MAD relaxed them, and then, with every mass set to 25 u, melted the middle of the stack at 5000 K, held it at 3200 K for 4.5 ps, cooled it to 1400 K in 9 ps and then to 100 K, and relaxed it. r²SCAN in VASP at 420 eV (PAW, Γ point, dipole correction) then relaxed it for up to 12 steps, towards 0.12 eV/Å. Atoms tagged 0 stayed where the potentials put them, and those tagged 2 moved as one body. A threshold shift is the vacuum step of a blank, which is the same stack with a layer of HfO₂, less this stack's. The learned potential is poor for open 4f shells, so it melted Y in place of Eu, and only the DFT relaxation tells the two apart. There Eu is trivalent, with its 4f electrons held in the core, so their levels are left out of the gap. Our DFT code has no PAW file of Eu, Gd or Yb with 4f in the core, so VASP calculated these cells. The undoped ones are our DFT code's.", "check_against_measurements": "This method missed its check: for six elements, differences between mean shifts were 0.32 V off, where 0.25 was allowed and predicting no change gives 0.44. That supports a large change's direction, and not its size. The other quantities are unchecked. No measured shift was compared for Eu. No measured shift was compared for Li.", "limits": "There is no silicon channel, gate metal or fixed charge, and the layer was put at the interface by hand. The potentials have no explicit long-range electrostatics. PET-MAD's energies favour large dipoles more than r²SCAN's do, so it probably exaggerates differences between layers. The slab's free faces can set its gap. The melt's height is fixed by an assumed volume for each oxide, which the added thickness mostly repeats.", "note": "This is one small glass. Its step scatters from glass to glass by 0.6 to 1.2 V, depending on the layer, so only the mean of many is a prediction. A state's shares are of its weight inside VASP's PAW spheres, and another division would give other shares.", "zero_of_the_shifts": "The blank only adds HfO₂ to HfO₂, which should shift nothing, yet its vacuum step lies 0.26 ± 0.05 V from that of the stack with no layer, for an unknown cause. So the zero of these shifts is unsure by about that much, and those from the blank were mostly more negative than the measured ones.", "threshold_shift_of_all_cells_V": {"mean": -0.708, "standard_error": 0.075, "cells": 128, "mean_from_the_stack_with_no_layer": -0.443}, "r2SCAN": {"vacuum_step_hafnia_less_silica_eV": -1.998, "slab_gap_eV": 3.523, "highest_filled_state_shares": {"O": 0.98, "Si": 0.01, "Hf": 0.0, "Li": 0.0, "Eu": 0.0}, "lowest_empty_state_shares": {"O": 0.15, "Si": 0.0, "Hf": 0.85, "Li": 0.0, "Eu": 0.0}, "threshold_shift_V": 0.144, "largest_force_left_eV_per_angstrom": 0.082, "dopants": {"Eu": {"effective_coordination_number": 4.72, "oxygen_bond_angstrom": 2.266, "share_of_its_oxygens_on_Si": 0.5, "share_of_its_oxygens_on_Hf": 0.5}, "Li": {"effective_coordination_number": 3.05, "oxygen_bond_angstrom": 1.966, "share_of_its_oxygens_on_Si": 0.88, "share_of_its_oxygens_on_Hf": 0.35}}, "Si_O_Si_bridges": 40, "oxygens_on_one_Si": 17, "O_O_bonds": 0}, "structure_from_the_learned_potentials": {"cell_angstrom": [10.5, 10.5, 28.0], "elements": "O O O O O O O O O O Si O O Si O Si O Si Si Si O O Si O Si Si O O O O O O O O O Si Si Si Si O O O O Si Si Si Si O O O O O O Si O Si Si Si O Si Si O O O Si O O O O O O O Hf O O Hf O O O Hf Hf O Hf O Hf Hf Hf Hf O Hf O O Hf O O O Hf Hf Hf O O O O O O O O O O O O Hf Hf O Hf Hf O O O Hf O O Hf O O O O O Hf O O O O O O Hf O O Hf O O O O Hf Li O Li Li Li Li Li O O O O Eu O Eu", "tags": "00000010100110011001011100111000000101111111001101010010101110101011111111121122221111221121212211222221111222121122121111112121212212212211222211111111111111", "positions_angstrom": [[5.554, 1.892, 6.245], [6.562, 4.452, 5.737], [10.26, 9.547, 7.682], [0.335, 1.472, 8.801], [4.855, 10.169, 7.61], [3.696, 0.195, 5.269], [8.511, 4.25, 12.039], [0.95, 10.071, 5.356], [1.537, 9.044, 12.717], [6.982, 8.707, 7.71], [5.445, 3.518, 6.539], [2.358, 3.09, 13.841], [4.509, 10.427, 12.076], [2.313, 3.588, 6.173], [0.058, 5.784, 7.948], [4.75, 6.789, 9.941], [1.821, 5.486, 14.886], [0.138, 5.9, 6.334], [1.889, 1.726, 8.405], [2.628, 4.732, 13.746], [4.656, 7.613, 8.515], [0.95, 4.623, 10.093], [2.234, 9.039, 14.234], [6.609, 3.467, 10.228], [2.177, 0.62, 5.729], [10.296, 10.442, 9.011], [6.128, 3.166, 12.718], [8.63, 10.14, 15.547], [8.112, 1.693, 11.723], [8.821, 9.131, 5.652], [3.919, 3.954, 6.081], [5.776, 3.847, 8.129], [0.394, 7.495, 5.984], [2.238, 0.575, 7.337], [6.264, 9.827, 5.469], [5.516, 9.422, 11.386], [7.304, 8.705, 6.097], [9.281, 1.091, 15.434], [10.018, 5.171, 9.372], [10.103, 6.109, 12.95], [8.796, 0.042, 9.75], [6.04, 5.842, 9.828], [2.188, 5.425, 12.34], [2.405, 4.909, 10.798], [7.601, 5.665, 6.179], [6.919, 4.729, 8.933], [8.313, 0.109, 11.306], [4.949, 7.829, 11.28], [7.612, 5.646, 7.802], [3.302, 6.09, 10.09], [9.173, 5.46, 5.733], [9.542, 9.942, 12.19], [2.057, 3.175, 7.72], [10.387, 9.056, 6.14], [0.701, 9.677, 10.166], [5.102, 0.3, 6.125], [5.554, 3.984, 14.008], [5.566, 8.991, 8.475], [8.715, 4.195, 9.247], [0.651, 10.029, 11.764], [7.357, 3.191, 11.606], [7.103, 7.134, 5.642], [4.283, 4.991, 13.73], [1.957, 2.213, 5.306], [8.864, 5.904, 11.922], [1.336, 4.87, 5.823], [5.807, 9.746, 9.843], [7.644, 6.802, 12.379], [3.389, 3.654, 10.953], [9.47, 6.283, 10.445], [2.932, 1.518, 9.602], [7.078, 9.706, 11.931], [10.459, 6.375, 14.826], [1.619, 10.073, 17.951], [8.316, 6.997, 19.088], [1.283, 7.263, 21.199], [6.771, 6.89, 16.832], [1.229, 4.678, 18.486], [8.282, 5.897, 22.675], [10.033, 4.598, 22.304], [4.785, 2.014, 21.202], [4.785, 5.894, 22.671], [10.092, 5.698, 18.639], [8.274, 1.342, 18.93], [10.143, 0.647, 18.566], [4.731, 2.952, 17.037], [6.531, 9.847, 22.301], [6.535, 4.601, 22.302], [6.855, 9.309, 17.578], [6.368, 0.461, 18.526], [6.531, 8.374, 20.909], [10.387, 1.444, 16.655], [1.282, 2.012, 21.203], [1.176, 7.205, 19.102], [1.281, 8.703, 22.724], [8.28, 0.645, 22.678], [1.606, 1.804, 15.239], [7.978, 4.018, 16.141], [10.03, 9.848, 22.302], [3.034, 3.124, 20.917], [10.033, 3.124, 20.916], [8.28, 8.704, 22.721], [4.786, 3.454, 22.728], [2.335, 0.133, 14.662], [8.568, 4.588, 18.06], [4.905, 6.808, 18.946], [6.308, 4.137, 17.45], [4.779, 0.645, 22.674], [10.033, 8.374, 20.912], [3.032, 8.375, 20.912], [9.637, 4.696, 15.453], [8.282, 7.262, 21.196], [2.87, 5.816, 18.554], [8.081, 2.186, 15.42], [4.782, 7.263, 21.197], [3.034, 4.598, 22.304], [1.238, 1.773, 19.163], [1.283, 5.893, 22.672], [2.898, 1.897, 16.851], [6.743, 5.818, 18.535], [1.082, 8.341, 15.233], [9.761, 9.293, 17.904], [1.12, 8.297, 17.34], [2.889, 7.354, 17.214], [8.283, 3.455, 22.728], [4.463, 9.902, 18.396], [10.03, 5.845, 20.716], [8.691, 7.552, 14.871], [8.283, 2.012, 21.203], [3.754, 4.616, 17.366], [1.282, 3.452, 22.731], [3.025, 0.596, 20.717], [5.035, 2.84, 15.017], [3.033, 5.847, 20.717], [10.028, 0.596, 20.718], [3.006, 0.805, 18.614], [4.782, 8.702, 22.725], [6.53, 0.596, 20.717], [8.397, 8.356, 16.676], [4.737, 1.98, 19.031], [1.28, 0.644, 22.676], [6.534, 5.846, 20.714], [6.535, 3.125, 20.914], [3.031, 9.85, 22.302], [10.108, 2.206, 12.5], [5.993, 1.333, 16.866], [4.704, 3.174, 9.626], [7.314, 6.487, 14.148], [6.371, 1.34, 15.089], [8.426, 8.412, 13.101], [4.023, 7.144, 12.969], [6.771, 4.801, 14.691], [10.101, 6.915, 16.96], [3.64, 8.31, 14.386], [10.313, 1.506, 14.249], [4.902, 8.189, 17.111], [1.099, 1.064, 11.937], [3.149, 1.623, 11.709]]}, "structure_after_r2SCAN": {"cell_angstrom": [10.5, 10.5, 28.0], "elements": "O O O O O O O O O O Si O O Si O Si O Si Si Si O O Si O Si Si O O O O O O O O O Si Si Si Si O O O O Si Si Si Si O O O O O O Si O Si Si Si O Si Si O O O Si O O O O O O O Hf O O Hf O O O Hf Hf O Hf O Hf Hf Hf Hf O Hf O O Hf O O O Hf Hf Hf O O O O O O O O O O O O Hf Hf O Hf Hf O O O Hf O O Hf O O O O O Hf O O O O O O Hf O O Hf O O O O Hf Li O Li Li Li Li Li O O O O Eu O Eu", "tags": "00000010100110011001011100111000000101111111001101010010101110101011111111121122221111221121212211222221111222121122121111112121212212212211222211111111111111", "positions_angstrom": [[5.554, 1.892, 6.245], [6.562, 4.452, 5.737], [10.26, 9.547, 7.682], [0.335, 1.472, 8.801], [4.855, 10.169, 7.61], [3.696, 0.195, 5.269], [8.488, 4.276, 12.061], [0.95, 10.071, 5.356], [1.53, 9.091, 12.743], [6.982, 8.707, 7.71], [5.445, 3.518, 6.539], [2.202, 3.201, 13.912], [4.52, 10.386, 12.128], [2.313, 3.588, 6.173], [0.058, 5.784, 7.948], [4.738, 6.787, 9.941], [1.708, 5.664, 14.846], [0.138, 5.9, 6.334], [1.889, 1.726, 8.405], [2.496, 4.827, 13.743], [4.656, 7.613, 8.515], [0.923, 4.619, 10.076], [2.146, 9.141, 14.291], [6.586, 3.476, 10.249], [2.177, 0.62, 5.729], [10.296, 10.442, 9.011], [6.076, 3.242, 12.748], [8.476, 10.293, 15.588], [8.063, 1.715, 11.752], [8.821, 9.131, 5.652], [3.919, 3.954, 6.081], [5.776, 3.847, 8.129], [0.394, 7.495, 5.984], [2.238, 0.575, 7.337], [6.264, 9.827, 5.469], [5.519, 9.402, 11.394], [7.304, 8.705, 6.097], [9.144, 1.234, 15.435], [9.998, 5.176, 9.364], [10.021, 6.215, 12.972], [8.8, 0.07, 9.761], [6.03, 5.842, 9.825], [2.079, 5.458, 12.307], [2.368, 4.929, 10.783], [7.601, 5.665, 6.179], [6.919, 4.729, 8.933], [8.296, 0.138, 11.309], [4.925, 7.821, 11.292], [7.612, 5.646, 7.802], [3.283, 6.096, 10.078], [9.173, 5.46, 5.733], [9.521, 9.962, 12.198], [2.057, 3.175, 7.72], [10.387, 9.056, 6.14], [0.696, 9.682, 10.182], [5.102, 0.3, 6.125], [5.444, 4.087, 14.0], [5.566, 8.991, 8.475], [8.687, 4.198, 9.253], [0.625, 10.059, 11.774], [7.317, 3.223, 11.639], [7.103, 7.134, 5.642], [4.159, 5.076, 13.714], [1.957, 2.213, 5.306], [8.815, 5.935, 11.913], [1.336, 4.87, 5.823], [5.795, 9.738, 9.853], [7.578, 6.83, 12.338], [3.369, 3.689, 10.981], [9.45, 6.286, 10.442], [2.927, 1.533, 9.612], [7.079, 9.706, 11.928], [10.338, 6.51, 14.841], [1.458, 10.212, 17.867], [8.132, 7.118, 19.086], [1.102, 7.353, 21.179], [6.646, 7.004, 16.801], [1.028, 4.834, 18.446], [8.101, 5.987, 22.654], [9.852, 4.688, 22.283], [4.604, 2.104, 21.182], [4.604, 5.984, 22.651], [9.895, 5.837, 18.623], [8.104, 1.451, 18.932], [9.963, 0.768, 18.552], [4.591, 3.05, 17.044], [6.35, 9.936, 22.281], [6.354, 4.691, 22.282], [6.694, 9.43, 17.542], [6.189, 0.545, 18.512], [6.35, 8.464, 20.889], [10.237, 1.582, 16.665], [1.101, 2.102, 21.183], [0.984, 7.332, 19.113], [1.1, 8.793, 22.704], [8.1, 0.734, 22.658], [1.474, 1.892, 15.264], [7.818, 4.169, 16.149], [9.85, 9.938, 22.282], [2.853, 3.213, 20.897], [9.852, 3.214, 20.895], [8.099, 8.793, 22.701], [4.605, 3.544, 22.708], [2.243, 0.242, 14.667], [8.379, 4.72, 18.072], [4.722, 6.91, 18.925], [6.126, 4.298, 17.409], [4.598, 0.734, 22.654], [9.852, 8.463, 20.892], [2.852, 8.465, 20.892], [9.476, 4.87, 15.488], [8.101, 7.352, 21.176], [2.692, 5.922, 18.551], [7.967, 2.353, 15.408], [4.601, 7.352, 21.177], [2.853, 4.688, 22.284], [1.067, 1.859, 19.16], [1.102, 5.983, 22.652], [2.776, 1.988, 16.843], [6.548, 5.965, 18.505], [0.966, 8.47, 15.261], [9.597, 9.415, 17.919], [0.945, 8.415, 17.366], [2.682, 7.436, 17.229], [8.103, 3.545, 22.708], [4.293, 10.03, 18.327], [9.849, 5.935, 20.696], [8.581, 7.703, 14.855], [8.102, 2.101, 21.183], [3.574, 4.669, 17.442], [1.101, 3.542, 22.711], [2.844, 0.686, 20.697], [4.914, 2.959, 15.029], [2.852, 5.937, 20.697], [9.847, 0.686, 20.698], [2.832, 0.908, 18.597], [4.601, 8.792, 22.705], [6.349, 0.686, 20.697], [8.243, 8.49, 16.667], [4.564, 2.079, 19.022], [1.099, 0.733, 22.656], [6.353, 5.936, 20.694], [6.354, 3.215, 20.894], [2.85, 9.939, 22.282], [10.063, 2.282, 12.483], [5.901, 1.48, 16.882], [4.68, 3.2, 9.627], [7.237, 6.593, 14.121], [6.26, 1.495, 15.097], [8.369, 8.457, 13.027], [3.927, 7.245, 13.012], [6.632, 4.938, 14.69], [9.93, 7.064, 16.956], [3.568, 8.424, 14.535], [10.203, 1.584, 14.255], [4.697, 8.316, 16.916], [1.045, 1.104, 11.948], [3.15, 1.628, 11.753]]}, "run_times": ["melt and quench of 2 cells with the learned potential PET-MAD, 64 runs (158 atoms): 2,385 to 8,023 s each on 4 vCPUs (AMD EPYC, Intel Xeon).", "r²SCAN relaxation in VASP, 128 runs (158 atoms): 841 to 3,343 s each on 16 vCPUs (AMD EPYC, Intel Xeon).", "HSE06 single point in VASP, 4 runs (158 atoms): 1,158 to 1,667 s each on 16 vCPUs (AMD EPYC, Intel Xeon)."]}